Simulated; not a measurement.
{"formula": "TlS", "space_group": "I4/mcm", "property": "Seebeck coefficient against doping and temperature", "of": {"carriers": "electrons"}, "method": {"name": "Boltzmann equation at a constant relaxation time, on r²SCAN's bands with spin–orbit coupling and without rVV10", "program": "The DFT code and BoltzTraP2 26.3.1", "known_error": "In our tests on 18 doped crystals with gaps under 1 eV in r²SCAN, it missed 76 measured coefficients by 24 μV/K in the median, and nine in ten by under 100."}, "notes": ["BoltzTraP2 interpolated the bands from 212 k-points that symmetry leaves distinct, and misses further points near the edges by about 2 meV.", "Each mass is that of one parabolic band with as many electrons and the same conductivity or Seebeck coefficient. Those are of the electrons alone, and count the undoped crystal's own among them.", "The values without an axis are for grains of all orientations side by side.", "While one sign of carrier conducts, the coefficient depends on how the relaxation time changes with energy, and not on its length. The second set of values has scattering in proportion to the density of states, which in doped crystals missed measurements by more, nearly always falling short, and sometimes had the wrong sign.", "Doping only moves the Fermi level in the static crystal's bands, which is crude at 10²¹ per cm³. Phonon drag and polarons are left out, and whether the crystal can be so doped or so heated isn't calculated.", "The remaining notes are on the crystal's structure and ground state.", "Without spin–orbit coupling, a narrow gap in r²SCAN+rVV10 of a compound of Sb, Te, Hg or Tl can be too wide as well as too narrow."], "caution": "Some of these results are doubtful; see the notes after them.", "values": {"net_doping_per_cm3": [1e+18, 1e+19, 1e+20, 1e+21], "seebeck_coefficient_microvolt_per_K": {"300 K": [-472, -277, -111, -42], "600 K": [-554, -375, -192, -78], "900 K": [-246, -414, -251, -103]}, "seebeck_coefficient_with_scattering_by_density_of_states_microvolt_per_K": {"300 K": [-415, -224, -69, 7], "600 K": [-476, -309, -128, -4], "900 K": [-36, -316, -172, -22]}, "seebeck_coefficient_by_axis_microvolt_per_K": {"a": {"300 K": [-471, -277, -111, -38], "600 K": [-545, -372, -189, -72], "900 K": [-151, -399, -246, -98]}, "c": {"300 K": [-473, -278, -112, -47], "600 K": [-567, -378, -196, -83], "900 K": [-405, -433, -256, -108]}}, "conductivity_over_relaxation_time_1e18_per_ohm_m_s": {"300 K": [0.084, 0.83, 7.8, 58], "600 K": [0.078, 0.76, 7.2, 54], "900 K": [0.23, 0.7, 6.4, 49]}, "conductivity_over_relaxation_time_by_axis_1e18_per_ohm_m_s": {"a": {"300 K": [0.071, 0.7, 6.6, 46], "600 K": [0.066, 0.63, 6.0, 43], "900 K": [0.21, 0.58, 5.2, 38]}, "c": {"300 K": [0.11, 1.1, 10, 82], "600 K": [0.1, 1.0, 9.7, 78], "900 K": [0.26, 0.94, 8.7, 70]}}, "undoped_seebeck_coefficient_microvolt_per_K": {"300 K": -288, "600 K": -181, "900 K": -138}, "undoped_seebeck_coefficient_with_scattering_by_density_of_states_microvolt_per_K": {"300 K": 58, "600 K": 58, "900 K": 67}, "undoped_seebeck_coefficient_by_axis_microvolt_per_K": {"a": {"300 K": -54, "600 K": -44, "900 K": -33}, "c": {"300 K": -767, "600 K": -451, "900 K": -339}}, "undoped_conductivity_over_relaxation_time_1e18_per_ohm_m_s": {"300 K": 1.8e-05, "600 K": 0.017, "900 K": 0.21}, "undoped_conductivity_over_relaxation_time_by_axis_1e18_per_ohm_m_s": {"a": {"300 K": 1.8e-05, "600 K": 0.017, "900 K": 0.21}, "c": {"300 K": 1.8e-05, "600 K": 0.017, "900 K": 0.22}}, "undoped_carriers_of_each_sign_per_cm3": {"300 K": 130000000000000.0, "600 K": 1.3e+17, "900 K": 1.9e+18}, "fermi_level_above_the_conduction_band_bottom_eV": {"300 K": [-0.08, -0.01, 0.08, 0.32], "600 K": [-0.21, -0.09, 0.05, 0.3], "900 K": [-0.31, -0.2, 0.0, 0.27]}, "conductivity_mass_in_electron_masses": {"300 K": [0.34, 0.34, 0.36, 0.49], "600 K": [0.37, 0.37, 0.39, 0.52], "900 K": [0.42, 0.42, 0.44, 0.58]}, "seebeck_mass_in_electron_masses": {"300 K": [0.84, 0.85, 0.88, 1.4], "600 K": [0.92, 0.92, 0.96, 1.3], "900 K": [1.0, 1.0, 1.1, 1.2]}, "highest_power_factor_over_relaxation_time_1e10_W_per_m_K2_s": {"300 K": 10, "600 K": 33, "900 K": 56}, "doping_at_that_power_factor_per_cm3": {"300 K": 1e+21, "600 K": 9e+20, "900 K": 6e+20}, "seebeck_coefficient_at_that_power_factor_microvolt_per_K": {"300 K": -42, "600 K": -83, "900 K": -134}, "with_a_coefficient_of_at_least_100_microvolt_per_K": {"highest_power_factor_over_relaxation_time_1e10_W_per_m_K2_s": {"300 K": 9.8, "600 K": 32}, "doping_at_that_power_factor_per_cm3": {"300 K": 7e+19, "600 K": 5e+20}, "seebeck_coefficient_at_that_power_factor_microvolt_per_K": {"300 K": -130, "600 K": -101}}, "gap_of_these_bands_eV": 0.6}, "structure": {"cell": {"a": 7.761, "c": 6.855}, "sites": [["Tl", "4a", 0, 0, 0.25], ["Tl", "4b", 0, 0.5, 0.25], ["S", "8h", 0.1745, 0.6745, 0]], "relaxed_in": "r²SCAN+rVV10", "starting_structure": "a measured one from the Crystallography Open Database"}, "ground_state": {"method": "r²SCAN+rVV10", "program": "dft", "energy_above_hull_meV_per_atom": 0, "magnetic_order": "none"}, "notes_on_the_results": {"notes": ["The undoped crystal's own electrons and holes change the coefficient by 10 μV/K or more up to 10¹⁸ per cm³ at 600 K and up to 10¹⁹ at 900 K, and the second set's often at heavier doping and lower temperature too. Those values hang on the gap, and on giving electrons and holes the same relaxation time. r²SCAN usually makes a gap too narrow. HSE06 gives these bands a gap of 1.04 eV.", "The bands have a gap of 0.60 eV, against a gap of 0.62 eV without spin–orbit coupling.", "Within 0.3 eV of their bottom, the conduction bands have minima at a point near k = (0.5, 0.5, 0.25) (4 valleys). Here k is in the reciprocal axes of the conventional cell. Valleys with a barrier of under 15 meV between them count as one.", "The undoped values hang on the gap, and the coefficient above all on the assumption that electrons and holes have the same relaxation time. At 300, 600 and 900 K the two sets disagree even in its sign, so the bands alone don't settle it. At 300 K they hold only for a perfect crystal, since a real one's defects can outnumber so few carriers. At 300 K the coefficient can be tens of μV/K off, since the sums count no state over 18 kT from the Fermi level.", "The highest power factor is sought among the dopings of 10¹⁷ to 10²¹ per cm³ that give the coefficient the carriers' own sign, and leave the Fermi level within 0.5 eV of the gap. At 300 K it is still rising at one of those limits. At 300 and 600 K its coefficient is under 100 μV/K in size, so the carriers' own conduction of heat would leave a poor thermoelectric."]}, "run_times": {"this_property": ["r²SCAN single point, 2 runs (8 atoms): 4 s (45 k-points) and 7 s (192 k-points) on 4 vCPUs (AMD EPYC).", "r²SCAN single point with band energies, 4 runs (8 atoms, 5×5×5 k-mesh): from 4 s (bands at 12 k-points) to 8 s (bands at 67 k-points) on 4 vCPUs (AMD EPYC), summing to 24 s.", "r²SCAN+SOC single point with band energies, 3 runs (8 atoms, 5×5×5 k-mesh): from 8 s (bands at 27 k-points) to 19 s (bands at 109 k-points) on 16 vCPUs (AMD EPYC), summing to 40 s.", "BoltzTraP2, band interpolation and Boltzmann transport (8 atoms, 4 bands, 212 irreducible k-points): 5 s on 4 vCPUs (AMD EPYC).", "BoltzTraP2, band interpolation and search for valleys (8 atoms, 4 bands, 212 irreducible k-points): 3 s on 4 vCPUs (AMD EPYC).", "Together these used 14 vCPU-minutes."]}}